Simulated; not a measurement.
{"formula": "Sc2IrGa", "space_group": "P4/mmm", "property": "electron–phonon coupling and superconductivity", "method": {"name": "An attempt at harmonic phonons and their coupling to the electrons by linear response in PBEsol, with spin–orbit coupling", "program": "dft", "known_error": "In our tests on 11 heavy superconductors it gave 0.4 to 3.4 times the measured transition temperatures, and typically 0.8 times."}, "notes": ["The second relaxation has no spin–orbit coupling.", "It's in PBEsol since we don't run r²SCAN's linear response with spin–orbit coupling."], "caution": "The crystal's structure or ground state is in some doubt; see the notes after the results.", "structure": {"cell": {"a": 3.264, "c": 6.613}, "sites": [["Sc", "2g", 0, 0, 0.2389], ["Ir", "1c", 0.5, 0.5, 0], ["Ga", "1d", 0.5, 0.5, 0.5]], "relaxed_in": "r²SCAN", "starting_structure": "a calculated one from the Open Quantum Materials Database"}, "values": {"electron_phonon_coupling_lambda": null, "superconducting_temperature_K": null}, "ground_state": {"method": "r²SCAN", "program": "dft", "energy_above_hull_meV_per_atom": 15, "magnetic_order": "none"}, "notes_on_the_results": {"notes": ["No value is given. In PBEsol it has an imaginary harmonic phonon, of 3.3i meV at q = (0.5, 0, 0) in the reciprocal axes of the cell that is given. The crystal may distort, or be held by its atoms' own motion, or the functional may be wrong. A mode this small can also come from too few k-points. In that phonon, Ir has 41% of the atoms' mean square displacement, Ga 39% and Sc 20%. That displacement is 80% along c and 20% in the plane of a and b. Of the mean square motion between Ir and its nearest neighbours (Sc), 6% is along the bonds and the rest across them. There were 2 runs, in which the phonons' mesh, the k-points and the Fermi surface's mesh stood for supercells of the following widths. At 12, 35 and 117 Å, some phonons came out imaginary between the calculated wavevectors. At 13, 39 and 117 Å, a calculated phonon was imaginary, at 3.3i meV. For the linear response, the crystal was first relaxed again in PBEsol, where its volume is 2.4% smaller.", "The remaining notes are on the crystal's structure and ground state.", "Learned potentials relaxed some other structures of this formula and put them higher, and DFT didn't calculate them, so one may still be lower."]}, "run_times": {"this_property": ["PBEsol single point (4 atoms, 128 k-points): 5 s on 4 vCPUs (Intel Xeon).", "PBEsol relaxation, 2 runs (4 atoms, 5 steps): 11 s (512 k-points) and 21 s (2,800 k-points) on 4 vCPUs (Intel Xeon).", "PBEsol+SOC DFPT electron–phonon coupling with its ground state, Boltzmann resistivity and Eliashberg equations, completed despite an imaginary phonon (4 atoms, 486 k-points, 18-point q-mesh, 18,000-point fine k- and q-mesh): 84 min on 60 vCPUs (Intel Xeon).", "PBEsol+SOC DFPT electron–phonon coupling with its ground state, Boltzmann resistivity and Eliashberg equations, stopped early after an imaginary phonon (4 atoms, 864 k-points, 32-point q-mesh): 3.6 min on 60 vCPUs (Intel Xeon).", "Together these used 88 vCPU-hours."]}}